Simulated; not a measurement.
{"formula": "Sr2Cu4Al5", "space_group": "Fmmm", "property": "relaxed structure and formation energy", "method": {"name": "r²SCAN", "program": "dft", "known_error": "On alloys and other crystals with few anions or none in our tests, it missed measured formation enthalpies by 0.05 eV per atom and volumes by 1.5% on average. Its competing phases and elements may have used any of our builds. Put on one zero, their energies agreed within 0.13 meV per atom in nine of ten, but about one magnetic run in fifty ended in another state."}, "notes": ["A learned potential took the relaxation's first steps, and DFT finished it. No distortion of lower symmetry was looked for, except any that an order of spins or orbitals brings, so the crystal may be unstable against one.", "The hull is built from a list of measured and predicted phases of these elements, in the same method. Most of those were relaxed by a learned potential and then loosely by DFT, which in a few left the potential's cell as it was.", "In our tests the cohesive energies of 22 transition metals missed by 0.4 eV per atom on average, and a compound carries its elements' errors in proportion.", "The states at the Fermi level are averaged over about 0.1 eV.", "A label such as Al1 counts that element's sites, in the structure's order.", "The formation energy is relative to fcc Sr (ferromagnetic in r²SCAN, unlike the real metal; the moments lower that metal by about 8 meV per Sr atom), fcc Cu and fcc Al.", "Our list of phases has no other structure of this formula, so none was compared."], "structure": {"cell": {"a": 5.419, "b": 9.903, "c": 15.587}, "sites": [["Sr", "8i", 0, 0, 0.3632], ["Cu", "16m", 0, 0.1636, 0.128], ["Al", "4a", 0, 0, 0], ["Al", "8e", 0.25, 0.25, 0], ["Al", "8f", 0.25, 0.25, 0.25]], "relaxed_in": "r²SCAN", "before_relaxation": {"source": "a calculated one from the Alexandria database", "space_group": "Fmmm", "cell": {"a": 5.512, "b": 10.02, "c": 15.44}, "sites": [["Sr", "8i", 0, 0, 0.3633], ["Cu", "16m", 0, 0.1576, 0.1291], ["Al", "4a", 0, 0, 0], ["Al", "8e", 0.25, 0.25, 0], ["Al", "8f", 0.25, 0.25, 0.25]]}}, "values": {"formation_energy_eV_per_atom": -0.241, "energy_above_hull_meV_per_atom": 91, "cohesive_energy_eV_per_atom": 3.62, "band_gap_eV": 0.0, "states_at_fermi_level_per_eV_per_atom": 0.35, "unenhanced_sommerfeld_coefficient_mJ_per_K2_per_mol_of_atoms": 0.83, "density_g_per_cm3": 4.48, "volume_Å3_per_atom": 19.01, "magnetic_order": "none", "dimensions_of_bonding": 3, "is_polar": false, "nearest_neighbours_Å": {"Cu–Al": 2.49, "Sr–Cu": 3.16}, "neighbours": {"Sr": "6 Cu (4 at 3.16 and 2 at 3.33 Å) and 10 Al (4 at 3.33, 2 at 3.45 and 4 at 3.54 Å)", "Cu": "5 Al (2 at 2.49, 2 at 2.56 and 1 at 2.57 Å), 3 Sr (2 at 3.16 and 1 at 3.33 Å) and 3 Cu (2 at 3.20 and 1 at 3.24 Å)", "Al1": "4 Cu at 2.57 Å, 4 Al at 2.82 Å and 4 Sr at 3.45 Å [distorted icosahedron]", "Al2": "4 Cu at 2.56 Å, 4 Al (2 at 2.71 and 2 at 2.82 Å) and 4 Sr at 3.54 Å", "Al3": "4 Cu at 2.49 Å, 2 Al at 2.71 Å and 4 Sr at 3.33 Å"}, "lowest_mixture_of_other_formulas": [{"formula": "SrCuAl2", "space_group": "Cmcm", "share_of_atoms": 0.545, "formation_energy_eV_per_atom": -0.327, "structure_is_by_analogy": true}, {"formula": "SrCu7Al6", "space_group": "Cmcm", "share_of_atoms": 0.382, "formation_energy_eV_per_atom": -0.351, "structure_is_by_analogy": true}, {"formula": "SrCu2Al", "space_group": "R-3m", "share_of_atoms": 0.073, "formation_energy_eV_per_atom": -0.258, "structure_is_by_analogy": true}], "energy_above_that_mixture_meV_per_atom": 91}, "notes_on_the_results": {"notes": ["No lower state came from starting with parallel spins."]}, "run_times": {"relaxation_and_ground_state": ["The learned potential PET-MAD, first guess at the structure, which DFT may not use (11 atoms): 10 s on 4 vCPUs (Intel Xeon).", "r²SCAN single point, 4 runs (11 atoms): from 23 s (48 k-points, spin-polarised) to 45 s (192 k-points, spin-polarised, light settings) on 4 vCPUs (Intel Xeon), summing to 2.0 min.", "r²SCAN single point (11 atoms, 480 k-points): 16 s on 16 vCPUs (Intel Xeon).", "r²SCAN relaxation, 2 runs (11 atoms): 12 s (192 k-points, 7 steps) and 18 s (480 k-points, 6 steps) on 16 vCPUs (Intel Xeon).", "r²SCAN single point with band energies (11 atoms, 240 k-points, bands at 200 k-points): 43 s on 16 vCPUs (Intel Xeon).", "Together these used 33 vCPU-minutes."]}}